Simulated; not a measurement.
{"formula": "TiSb", "space_group": "P6_3/mmc", "property": "magnetic ground state among collinear orders", "method": {"name": "r²SCAN", "program": "dft", "known_error": "On metals with no moment on V to Ni or in an f shell in our tests, it told rightly whether a magnet has a net moment or is an antiferromagnet in 4 of 7, gave moments to 7 of 18 that have no magnetic order, and made weak magnets' moments several times too large."}, "notes": ["The moments are spins alone, and a site's is that within a sphere whose radius is about 0.4 of its atom's shortest bond.", "The values with spin–orbit coupling rest on a further run, with no atom moved and the spins started along c. All the others leave it out."], "caution": "Some of these results are doubtful; see the notes after them.", "values": {"magnetic_order": "antiferromagnetic", "kind_of_order_is_decided_in_this_method": false, "net_moment_μB_per_formula_unit": 0.0, "site_moments_μB": {"Ti": [0.28, -0.28]}, "with_spin_orbit": {"sizes_of_spin_moments_μB": {"Ti": 0.3}}, "without_it_on_the_same_k_points": {"sizes_of_spin_moments_μB": {"Ti": 0.3}}, "list_of_orders": [{"order": "the ground state's order (spins opposed in all of the Ti–Ti pairs at 3.10 Å)", "energy_meV_per_magnetic_atom": -1.7}, {"order": "parallel spins (0.1 μB on Ti)", "energy_meV_per_magnetic_atom": 0}, {"order": "no moments", "energy_meV_per_magnetic_atom": 0.5}]}, "structure": {"cell": {"a": 4.053, "c": 6.194}, "sites": [["Ti", "2a", 0, 0, 0], ["Sb", "2c", "1/3", "2/3", 0.25]], "relaxed_in": "r²SCAN", "starting_structure": "a measured one from the Crystallography Open Database"}, "ground_state": {"method": "r²SCAN", "program": "dft", "energy_above_hull_meV_per_atom": 0}, "notes_on_the_results": {"notes": ["By their coarse meshes of k-points, the list's energies can be several meV off.", "Only estimates put some other structures of this formula higher, so one may still be lower. They rest partly on a stored DFT result in the DFT code's r²SCAN+rVV10, shifted by a fit to the scale of the DFT code's r²SCAN, and partly on structures that a learned potential relaxed, and DFT didn't.", "The magnetic order is undecided, since the lowest states are too close to rank with confidence. The values are for one of them. Spins are opposed in all of the Ti–Ti pairs at 3.10 Å and in 2/3 at 4.05 Å. The spins form alternating (102) layers, 2.3 Å apart. DFT often gives a metal weak moments that the real one lacks, so this one's may not be real.", "This is the lowest state found from seven collinear starts. The list's distances and energies, per Ti, are from rougher runs with fewer k-points, on the structure relaxed from parallel spins. With the full k-points, and relaxed only where that promised a gain, this state lies 1.5 meV per Ti below the state without moments."]}}